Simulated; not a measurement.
{"what": "The least recoil energy that knocks F off a surface, as in sputtering and in the ion step of plasma atomic layer etching", "surface": "bare monoclinic HfO₂(-111), then modified (O replaced by 2 F: 1 in the cell, or 0.8 per nm²)", "kick": "It's given to the F atom, along the outward normal.", "series": "Other records change the material, its ending, the modifier, its coverage, the kicked atoms or the angle.", "method": "Born–Oppenheimer molecular dynamics in plane-wave PAW DFT, with r²SCAN in VASP, a cutoff of 400 eV and no dipole correction. It has Γ alone, Gaussian smearing of 0.08 eV, whose free energy it follows, and the PAW files F, Hf_pv and O.", "search": "The kicked atoms are given one common velocity, and the rest start still, at 0 K. Velocity Verlet moves them on VASP's forces, with no thermostat and a time step that keeps each move under about 0.1 Å. As bonds stretch, the electrons are solved again from spin-polarised starts, and a lower state is taken. A trial near the threshold then goes back to about where that state became the lower. The energy that it still gains is added to the outward motion of the kicked atoms and their ligands. A trial ends once the leading atom has turned back, or has come clear, with whatever it carries, by 2.5 Å more than the covalent radii's sum and at least 4 Å, or by 0.8 Å less once it's over the whole slab and pulled by under 0.2 eV/Å. One that does neither in 1.6 ps or 700 steps, or that nears the slab's next image, counts as not leaving. One that is clear counts as leaving if it has energy to spare. That is its kinetic energy along the normal, less the binding that remains and the numerical drift of the total energy, of which a hot molecule, or one with atoms that weren't kicked, is charged only its rise's share. The binding comes from the slab and the fragment calculated apart, each neutral and as it stands. Kicks are tried until one that takes it off and one that doesn't lie within 6%. That assumes that a stronger kick never does less, which can fail where the atom runs into others or can take them with it. Where that seemed likely, a weaker kick was tried too.", "limits": "This is one site and one direction, and counts only the first flight. What leaves is taken to be neutral, and the electrons stay in their lowest state that was found. Their total spin is free to change, which a real flight may be too quick for, and would then cost more. There are no vibrations, which would spread the threshold, and no spin–orbit coupling, which would lower it for a heavy open-shell atom. It isn't the ion energy at which sputtering begins, since an ion passes on only part of its energy, and that has to be turned outwards.", "check_against_measurements": "Three thresholds in r²SCAN were checked against electron-beam damage. A threshold's largest part is the energy to free an atom, which was checked by 24 elements' cohesive energies, without zero-point or spin–orbit terms. In r²SCAN those are a mean of 0.36 eV (6%) off, and the differences between elements 0.51 eV (25%), of which 94% have the right sign. The three thresholds meet the marks that were set beforehand, and those differences miss theirs, of 20%. Neither check has a surface of this sort, so it's unchecked.", "slab": "Hf₃₆F₂O₇₁, over 131 Å². The slab was cut from the bulk crystal, with 3 trilayers, of which the lowest is held. Its back is bare and relaxed. The modified layer is the lowest, in r²SCAN+rVV10 in our DFT code, of those that learned potentials proposed after 5,792 trial structures. A plasma leaves a layer that is less ordered, and often thicker. Its lattice is r²SCAN+rVV10's, from our DFT code. Its free atoms were relaxed in r²SCAN in VASP, to a largest force of 0.04 eV/Å.", "threshold_in_r²SCAN": {"eV": 7.77, "between_eV": [7.478, 7.889], "found": "where the spare energy vanishes, by interpolation", "the_F_leaves_just_above_it_as": "F", "ratio_to_the_frozen_removal_energy": 1.11}, "doubts": ["Some of these results are doubtful; see the notes after them."], "the_kicked_atoms": {"about": "In r²SCAN, before the kick. Bonds are judged by distance, up to 1.25 times the covalent radii's sum, but none is counted between a compound's cations, and only one for an H on a non-metal. Bader's charges scatter by about 0.1 e between like atoms.", "kicked_mass_Da": 19.0, "depth_of_the_F_under_the_highest_atom_Å": 0.0, "bonds_to_the_rest_Å": {"F–Hf": [2.02, 2.78, 2.81]}, "Bader_charges_e": {"the_kicked_F": -0.76, "mean_of_the_atoms_that_hold_it": {"Hf": 2.65}}, "the_slab's_gap_on_these_k_points_eV": 4.59}, "frozen_removal_energy": {"about": "The energy to take the kicked atoms far away with every atom frozen, theirs and the slab's, as single points on the r²SCAN structure. The slab and the free atoms are each neutral, and each the lowest that a few starting spins led to. The other methods start from r²SCAN's electronic states, and only rVV10 has long-range dispersion. Nothing relaxes, so it's more than a desorption energy.", "eV": {"r²SCAN": 7.03, "r²SCAN+rVV10": 7.09, "PBEsol": 7.23, "RPBE": 6.57, "HSE06": 6.79}, "the_methods": "agree that it costs energy", "spread_eV": 0.66, "spread_%_of_r²SCAN's": 9.4, "moments_in_r²SCAN_μB": {"free F": 1, "the slab that is left": 1.0}}, "trials_in_r²SCAN": [{"kick_eV": 7.478, "outcome": "F comes clear, but would fall back", "after_fs": 52, "steps_calculated": 36, "highest_rise_Å": 3.19, "kinetic_energy_along_the_normal_eV": 2.08, "binding_that_remains_eV": 2.26, "spare_eV": -0.29, "drift_of_the_total_energy_%_of_the_kick": 1.4}, {"kick_eV": 7.889, "outcome": "F leaves", "after_fs": 49, "steps_calculated": 36, "highest_rise_Å": 3.2, "kinetic_energy_along_the_normal_eV": 2.49, "binding_that_remains_eV": 2.26, "spare_eV": 0.12, "drift_of_the_total_energy_%_of_the_kick": 1.4}, {"kick_eV": 8.323, "outcome": "F leaves", "after_fs": 46, "steps_calculated": 36, "highest_rise_Å": 3.21, "kinetic_energy_along_the_normal_eV": 2.92, "binding_that_remains_eV": 2.26, "spare_eV": 0.55, "drift_of_the_total_energy_%_of_the_kick": 1.4}, {"kick_eV": 10.14, "outcome": "F leaves", "after_fs": 38, "steps_calculated": 35, "highest_rise_Å": 3.13, "kinetic_energy_along_the_normal_eV": 4.76, "binding_that_remains_eV": 2.28, "spare_eV": 2.37, "drift_of_the_total_energy_%_of_the_kick": 1.1}], "the_slowest_flight_that_left": {"about": "In r²SCAN, after the kick of 7.889 eV. The rise, the kinetic energy and the pull are along the normal, for the centre of mass of the kicked atoms with any ligands that hung on them, less any that have broken away. Their moment is that within the PAW spheres, which hold only part of it.", "columns": ["fs", "rise_Å", "kinetic_energy_eV", "the_cell's_potential_energy_eV", "pull_back_eV_per_Å", "moment_μB"], "rows": [[6.15, 0.54, 6.89, 1.02, 2.77, 0.0], [12.93, 1.07, 5.41, 2.44, 2.61, 0.0], [19.24, 1.52, 4.4, 3.38, 1.96, 0.0], [27.68, 2.05, 3.53, 4.22, 1.36, 0.0], [37.01, 2.58, 2.93, 4.78, 0.93, 0.0], [45.41, 3.02, 2.59, 5.04, 0.65, 0.0]], "hardest_pull_eV_per_Å": 2.83, "at_a_rise_of_Å": 0.63, "as_F_comes_clear": {"angle_from_the_normal_deg": 8, "kinetic_energy_of_its_sideways_motion_eV": 0.05, "kinetic_energy_of_the_slab_eV": 0.33, "largest_move_of_an_atom_of_the_slab_Å": 0.32}}, "least_energy_of_a_particle_that_could_give_the_kick": {"about": "By the kinematics of one elastic head-on collision, from the r²SCAN threshold. They hold only for one direct hit from behind the atom, as by an electron that has crossed a thin foil, and aren't thresholds for a plasma's ions.", "an_ion_eV": {"He": 13.5, "Ne": 7.78, "Ar": 8.89, "Kr": 12.9, "Xe": 17.6}, "an_electron_keV": 63.3}, "tests_of_the_method": {"The frozen removal energy in r²SCAN on a shifted 2×2 mesh": {"eV": 7.04, "difference_eV": 0.01, "difference_%": 0.1}}, "structure": {"about": "In Å, with atoms counted from 0.", "cell": [[11.87, 0.0, 0.0], [-4.945, 11.033, 0.0], [0.0, 0.0, 23.0]], "symbols": ["O", "O", "O", "O", "O", "O", "O", "O", "O", "Hf", "Hf", "Hf", "O", "O", "O", "Hf", "Hf", "Hf", "Hf", "Hf", "Hf", "O", "O", "O", "Hf", "Hf", "Hf", "O", "O", "O", "O", "O", "O", "O", "O", "O", "O", "O", "O", "O", "O", "O", "O", "O", "O", "Hf", "Hf", "Hf", "O", "O", "O", "Hf", "Hf", "Hf", "Hf", "Hf", "Hf", "O", "O", "O", "Hf", "Hf", "Hf", "O", "O", "O", "O", "O", "O", "O", "O", "O", "O", "O", "O", "O", "O", "O", "O", "O", "O", "Hf", "Hf", "Hf", "O", "O", "O", "Hf", "Hf", "Hf", "Hf", "Hf", "Hf", "O", "O", "O", "Hf", "Hf", "Hf", "O", "O", "O", "O", "O", "O", "O", "O", "F", "F"], "positions": [[-3.286, 10.529, 2.0], [2.319, 6.852, 2.0], [7.924, 3.174, 2.0], [4.985, 4.093, 2.448], [10.59, 0.416, 2.448], [-0.62, 7.771, 2.448], [4.385, 0.5, 2.553], [5.045, 7.855, 2.553], [-1.22, 4.177, 2.553], [-1.768, 9.662, 2.904], [3.837, 5.984, 2.904], [9.442, 2.306, 2.904], [2.559, 4.306, 2.949], [8.164, 0.628, 2.949], [-3.046, 7.983, 2.949], [3.79, 2.556, 3.16], [4.451, 9.911, 3.16], [-1.815, 6.234, 3.16], [0.645, 3.773, 3.445], [6.25, 0.095, 3.445], [6.91, 7.45, 3.445], [1.771, 1.988, 3.136], [2.431, 9.343, 3.136], [8.036, 5.665, 3.136], [0.579, 0.316, 3.425], [1.239, 7.671, 3.425], [6.844, 3.994, 3.425], [5.826, 2.098, 3.943], [6.486, 9.454, 3.943], [0.221, 5.776, 3.943], [0.09, 9.564, 4.154], [5.695, 5.886, 4.154], [-0.571, 2.208, 4.154], [-2.697, 10.416, 4.492], [2.908, 6.738, 4.492], [8.513, 3.06, 4.492], [3.738, 2.901, 5.114], [4.394, 10.26, 5.131], [-1.863, 6.575, 5.126], [1.03, 3.854, 5.49], [6.641, 0.176, 5.495], [7.298, 7.541, 5.49], [0.232, 0.272, 5.727], [0.897, 7.633, 5.73], [6.482, 3.944, 5.726], [5.503, 2.021, 6.034], [6.135, 9.391, 6.023], [-0.12, 5.703, 6.022], [4.217, 0.424, 6.165], [4.874, 7.793, 6.18], [-1.385, 4.111, 6.204], [0.376, 9.604, 6.267], [5.987, 5.925, 6.275], [-0.307, 2.253, 6.275], [-2.656, 10.877, 6.462], [2.943, 7.236, 6.495], [8.519, 3.532, 6.489], [-1.564, 9.027, 6.576], [4.052, 5.354, 6.598], [9.649, 1.677, 6.556], [2.779, 3.773, 6.701], [8.364, 0.111, 6.769], [-2.844, 7.426, 6.736], [1.759, 1.829, 7.036], [2.432, 9.212, 7.057], [8.038, 5.518, 7.02], [1.621, 5.611, 7.253], [7.229, 1.929, 7.267], [-3.983, 9.283, 7.266], [4.435, 2.813, 7.595], [5.185, 10.257, 7.635], [-1.075, 6.571, 7.626], [0.422, 10.126, 8.267], [6.059, 6.516, 8.247], [-0.234, 2.725, 8.306], [-2.37, 10.955, 8.576], [3.228, 7.257, 8.6], [8.901, 3.559, 8.568], [2.416, 3.687, 8.795], [8.045, 0.061, 8.868], [-3.164, 7.368, 8.822], [1.509, 1.724, 9.177], [2.098, 9.168, 9.327], [7.658, 5.457, 9.346], [0.287, 0.146, 9.636], [0.896, 7.48, 9.606], [6.388, 3.869, 9.171], [1.998, 5.686, 9.298], [7.627, 2.086, 9.449], [-3.578, 9.365, 9.307], [4.471, 3.269, 9.536], [5.17, 10.597, 9.593], [-1.113, 6.913, 9.58], [5.703, 1.562, 9.889], [6.405, 8.849, 9.867], [0.11, 5.118, 9.85], [-0.488, 10.865, 9.856], [5.09, 7.184, 9.827], [-1.315, 3.488, 9.81], [-1.705, 8.995, 10.17], [3.871, 5.287, 10.161], [9.711, 1.553, 10.092], [3.251, 1.696, 10.263], [3.953, 9.051, 10.28], [-2.299, 5.385, 10.231], [1.01, 9.99, 10.746], [6.553, 6.237, 10.744], [8.07, 3.247, 11.038], [0.396, 2.613, 10.759]], "held_atoms": [0, 1, 2, 3, 4, 5, 6, 7, 8, 9, 10, 11, 12, 13, 14, 15, 16, 17, 18, 19, 20, 21, 22, 23, 24, 25, 26, 27, 28, 29, 30, 31, 32, 33, 34, 35], "kicked_atoms": [107], "direction_of_the_kick": [0, 0, 1], "moves_of_over_0.2_Å_by_the_end_of_the_trial_at_7.889_eV": {"O 86": [0.08, -0.05, 0.31], "O 101": [-0.16, 0.12, 0.12], "F 107": [0.0, -0.26, 3.2]}}, "notes_on_the_results": {"doubts": ["At 7.889 eV, F came clear with no moment, though it has an odd number of electrons when neutral. So it's probably an ion there, and the binding that remains, 2.26 eV (29% of the kick), includes the cost of making it neutral. As an ion, it may leave after a weaker kick."]}, "run_times": ["r²SCAN relaxation in VASP (109 atoms): 504 s on 32 vCPUs (Intel Xeon).", "single point in VASP (r²SCAN), 8 runs (108 to 109 atoms): 157 to 839 s each on 32 vCPUs (AMD EPYC, Intel Xeon).", "single points of a free atom or molecule in VASP, in several spin states (r²SCAN) (1 atoms): 45 s on 16 vCPUs (AMD EPYC).", "a leg of a r²SCAN trajectory in VASP, 5 runs (109 atoms): 527 to 4,566 s each on 32 vCPUs (AMD EPYC, Intel Xeon).", "single points in VASP (r²SCAN, r²SCAN+rVV10, PBEsol, RPBE), 2 runs (108 to 109 atoms): 165 to 446 s each on 32 vCPUs (AMD EPYC).", "single points of a free atom or molecule in VASP, in several spin states (r²SCAN, r²SCAN+rVV10, PBEsol, RPBE) (1 atoms): 59 s on 16 vCPUs (AMD EPYC).", "r²SCAN single point in VASP, with Bader's charges by critic2 (109 atoms): 165 s on 32 vCPUs (Intel Xeon).", "single points in VASP (r²SCAN, HSE06), 2 runs (108 to 109 atoms): 910 to 1,732 s each on 32 vCPUs (AMD EPYC).", "single points of a free atom or molecule in VASP, in several spin states (r²SCAN, HSE06) (1 atoms): 47 s on 16 vCPUs (AMD EPYC)."]}